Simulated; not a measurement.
{"film": "amorphous Ga–Zn oxide (Ga:Zn = 1:2)", "defect": "an oxygen vacancy", "method": "Plane-wave PAW DFT in VASP 6.6.1, with the potentials In_d, Ga_d_GW, Zn, O and H, at 450 eV, in a periodic amorphous cell of about 72 metal atoms, made self-consistent at the one k-point (¼, ¼, ¼). Each run begins with a rough one in PBEsol, which in a charged cell gives a BRMIX warning, as it starts from neutral atoms. Every run is a single point at a structure that r²SCAN relaxed in our DFT code, in a cell that a learned potential had quenched. A defect's structure is a minimum from a search about one site. It needn't be the lowest there, nor its charge the stable one. The cell has one defect for about 100 O, and a uniform background cancels any charge. Its O are matched to the perfect film's by the least movement, which also names any vacant site, and a distance from the defect is from the nearest of that site and its H. The O K edge is the absorption of X-rays by one O's 1s electron, in the dipole approximation, as the mean of three polarisations. The cell is made self-consistent, without spin, with a whole 1s electron or half of one taken from that O and from the cell, in the meta-GGA r²SCAN or LAK. With that density held, the empty levels are found at four special k-points. A line's energy is its level, plus the cost in total energy of the whole hole in the same functional, plus one constant for each method, which puts crystalline ZnO's highest peak at 537.6 eV, the median of seven published spectra, which span 1.1 eV. Lines are Gaussians, 1 eV wide at half height, and there are no vibrations or excitations of a second electron. Everything is for 528 to 548 eV. The edge is where the cross-section first reaches 0.25 Mb, the mean energy is weighted by it, and a peak is a maximum that stands out by 3% of the highest. An initial-state shift is the depth of r²SCAN's 1s level with no hole, less the mean in the perfect cell. For that, the levels of the half of the atoms that lie furthest from the defect are aligned with the perfect cell's. The O is the hydroxyl's, or at a vacancy the one within 4 Å whose level the vacancy changes most, up or down. It's compared with the O at the same site of the perfect film. A film's spectrum would be the mean over all its O. The initial-state shifts aren't corrected for the charged defect's periodic images or background. In, Ga and Zn count as bonded to O within 2.65, 2.35 and 2.5 Å, and to H within 2.45, 2.2 and 2.25, and H to O within 1.3.", "film's_making": "The film is modelled by 7 cubic, periodic and stoichiometric cells of 156 atoms, with no surface and no hydrogen of their own. A learned potential cooled each from a melt, at 30 K/ps from 1,900 to 700 K, at no pressure. Most compositions were cooled more slowly, but those like this one then tend to crystallise. 1 more of this film's cells was dropped for beginning to crystallise. r²SCAN relaxed the cells to zero pressure, though a cube keeps a shear stress of about 1 GPa, and aged them: it put a vacancy (neutral, and +2) or a proton at each O, or a hydride beside each metal atom, relaxed, undid that and relaxed again, and kept any form that was over 0.04 eV lower with no O–O or metal–metal bond. A wider search can still find lower ones. A sputtered or ALD film isn't made so, and its structure may differ.", "known_errors": "At three sites in r²SCAN with a whole hole, a 3×3×3 mesh in place of the four k-points changed the cross-section by 1% on average, and moved the edge and peaks by at most 0.1 eV, though a faint peak can come or go. No larger cell was tried, and no second code has repeated a spectrum.", "lab_check": "Six measured peaks of crystalline β-Ga₂O₃, In₂O₃ and Mg(OH)₂ were compared with our nearest ones. On the scale that we had fixed beforehand, from the highest peaks of ZnO and MgO, r²SCAN's with a whole hole were 1.0 eV off on average, or 30% of the peaks' spacing, which misses our bar of 15%. That matched different peaks of MgO, so after seeing the spectra we set the scale here on ZnO alone. On it the miss is 0.5 eV (15%) with a whole hole in either functional, which is no fresh test. Half a hole does as well on the oxides, but gives no separate first peak in the hydroxide. The heights weren't checked, and we found no measured spectrum of a film like these or of a defect.", "series": "O K edges: oxygen vacancies in amorphous Ga–Zn oxide (Ga:Zn = 1:2)", "cell": {"name": "cell 7, site 107", "atoms_with_no_defect": "Ga24 Zn48 O84", "side_Å": 12.62, "film's_density_g/cm³": 5.14}, "charge": "+2", "metals_about_the_vacant_site_in_the_perfect_film": "GaZn2", "atoms_within_4_Å_of_the_defect_or_described_below,_by_their_numbers_in_this_cell,_xyz_in_Å": "the vacant site: 0.00 0.00 0.00; O 147: 1.24 1.32 0.09; Ga 18: 1.45 -0.11 1.27; O 150: 1.15 -1.81 0.76; Zn 40: -0.78 1.22 -2.17; Zn 32: 2.42 0.97 -1.49; O 93: -2.47 0.85 -1.48; O 96: 0.92 0.62 -2.81; Ga 15: 0.44 2.98 0.20; O 121: 0.86 0.18 2.95; O 95: -0.42 3.11 -1.43; O 108: -2.12 -0.75 2.68; O 135: 2.91 -0.92 -1.86; O 86: 0.50 -2.76 -2.32; Zn 51: 1.43 -1.26 -3.11; O 140: -0.36 3.25 1.79; O 90: 3.32 0.25 1.72; Ga 11: -0.70 -0.39 3.77; Zn 65: -3.21 2.17 -0.45", "about_this_form": ["A wider search in r²SCAN has since found a lower form at this site and charge.", "The perfect film here is a lower form of the cell, to which the search for this defect led."], "O": "atom 108", "is": "the most changed O within 4 Å", "neighbours_(and_how_many_O_each_metal_has)": "Ga at 1.83 Å (4 O), Ga at 1.84 Å (4 O), Zn at 2.13 Å (4 O)", "from_the_defect_Å": 3.5, "in_the_perfect_film": "Ga at 1.91 Å (4 O), Ga at 1.94 Å (5 O), Ga at 2.02 Å (4 O), Zn at 2.35 Å (4 O)", "moved_from_there_Å": 0.37, "initial-state_shift_in_r²SCAN_eV": -0.49, "of_which_the_change_from_the_perfect_film_eV": -0.83, "absorption_in_the_perfect_film": {"cross-section_in_Mb_at_every_0.5_eV_from_528_eV": {"r²SCAN, whole hole": "0.00 0.00 0.00 0.00 0.00 0.00 0.00 0.02 0.06 0.16 0.36 0.69 1.05 1.21 1.23 1.08 0.94 0.94 0.97 1.03 0.99 0.77 0.64 0.60 0.55 0.50 0.44 0.38 0.36 0.35 0.34 0.36 0.37 0.35 0.32 0.31 0.32 0.33 0.37 0.41 0.40", "r²SCAN, half a hole": "0.00 0.00 0.00 0.00 0.00 0.00 0.01 0.04 0.09 0.18 0.31 0.52 0.78 1.03 1.16 1.15 1.13 1.12 1.13 1.29 1.28 1.01 0.85 0.82 0.77 0.69 0.60 0.53 0.49 0.47 0.47 0.48 0.45 0.41 0.38 0.36 0.36 0.39 0.45 0.45 0.41", "LAK, whole hole": "0.00 0.00 0.00 0.00 0.00 0.00 0.00 0.02 0.07 0.18 0.39 0.71 1.00 1.15 1.18 1.05 0.93 0.94 0.94 0.97 0.91 0.73 0.63 0.58 0.53 0.47 0.41 0.36 0.35 0.36 0.35 0.36 0.37 0.34 0.32 0.32 0.31 0.32 0.36 0.40 0.38"}, "peaks_in_eV_(and_Mb)": {"r²SCAN, whole hole": "534.8 (1.24), 537.7 (1.04)", "r²SCAN, half a hole": "535.2 (1.17), 537.7 (1.33), 547.3 (0.46)", "LAK, whole hole": "534.8 (1.19), 537.6 (0.97)"}, "edge_eV": {"r²SCAN, whole hole": 532.76, "r²SCAN, half a hole": 532.8, "LAK, whole hole": 532.69}, "mean_energy_eV": {"r²SCAN, whole hole": 538.61, "r²SCAN, half a hole": 538.98, "LAK, whole hole": 538.6}}, "absorption_with_the_defect": {"cross-section_in_Mb_at_every_0.5_eV_from_528_eV": {"r²SCAN, whole hole": "0.00 0.00 0.00 0.00 0.00 0.02 0.06 0.12 0.20 0.36 0.53 0.75 0.96 0.96 0.88 0.94 0.99 0.99 0.97 0.91 0.78 0.58 0.43 0.43 0.49 0.48 0.48 0.50 0.45 0.40 0.38 0.38 0.36 0.34 0.35 0.35 0.35 0.35 0.35 0.38 0.40", "r²SCAN, half a hole": "0.00 0.00 0.00 0.00 0.01 0.04 0.08 0.13 0.22 0.31 0.42 0.62 0.76 0.80 0.88 0.97 1.12 1.19 1.16 1.19 1.07 0.75 0.59 0.62 0.62 0.62 0.67 0.66 0.59 0.52 0.49 0.46 0.42 0.42 0.41 0.41 0.39 0.38 0.41 0.42 0.43", "LAK, whole hole": "0.00 0.00 0.00 0.00 0.00 0.02 0.06 0.12 0.22 0.39 0.58 0.80 0.97 0.95 0.92 0.97 0.97 0.93 0.89 0.83 0.70 0.51 0.40 0.44 0.49 0.46 0.45 0.48 0.44 0.38 0.37 0.37 0.36 0.36 0.36 0.34 0.33 0.33 0.34 0.37 0.38"}, "peaks_in_eV_(and_Mb)": {"r²SCAN, whole hole": "534.2 (0.99), 536.2 (1.00), 541.4 (0.50)", "r²SCAN, half a hole": "536.4 (1.19), 541.2 (0.68)", "LAK, whole hole": "534.1 (0.98), 535.8 (0.98), 540.0 (0.49), 541.5 (0.48)"}, "edge_eV": {"r²SCAN, whole hole": 532.19, "r²SCAN, half a hole": 532.16, "LAK, whole hole": 532.11}, "mean_energy_eV": {"r²SCAN, whole hole": 538.59, "r²SCAN, half a hole": 538.94, "LAK, whole hole": 538.5}}, "change_from_the_perfect_film_eV": {"edge": {"r²SCAN, whole hole": -0.57, "r²SCAN, half a hole": -0.64, "LAK, whole hole": -0.58}, "mean energy": {"r²SCAN, whole hole": -0.02, "r²SCAN, half a hole": -0.04, "LAK, whole hole": -0.1}}, "run_times": ["r²SCAN ground state, with core levels and field gradients, in VASP, 2 runs (155 to 156 atoms): 368 to 379 s each on 16 vCPUs (AMD EPYC).", "r²SCAN single point with a core hole, and its absorption at that density, in VASP, 2 runs (155 to 156 atoms): 1,404 to 1,961 s each on 16 vCPUs (AMD EPYC).", "r²SCAN single point with half a core hole, and its absorption at that density, in VASP, 2 runs (155 to 156 atoms): 1,502 to 1,504 s each on 16 vCPUs (AMD EPYC, Intel Xeon).", "LAK single point with a core hole, and its absorption at that density, in VASP, 2 runs (155 to 156 atoms): 1,731 to 2,402 s each on 16 vCPUs (AMD EPYC).", "LAK ground state, with core levels and field gradients, in VASP, 2 runs (155 to 156 atoms): 347 to 519 s each on 16 vCPUs (AMD EPYC, Intel Xeon)."]}